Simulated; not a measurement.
{"formula": "Sr2ZrVO6", "space_group": "Pnma", "property": "orbital make-up of the electronic states", "method": {"name": "r²SCAN+U (U = 1 eV on V), with Löwdin's projections of the states", "program": "our DFT code", "known_error": "In our tests on eleven compounds of Cr to Ni, VASP's U, which acts on other orbitals than our DFT code's, gave the d states 1 to 9 points more of the valence edge, in one made the lowest empty state another band's, and moved the d states' centre up by up to 0.4 eV and the anion's p down by up to 0.6 in the five where those were compared, while another choice of orbitals often changes a share by 10 to 60% of itself."}, "notes": ["Our DFT code projects the states on free atoms' orbitals, made orthogonal by Löwdin's method, and our own script averages over energy, so counts and shares are approximate.", "A shell's centre is the mean energy of the middle 80% of its filled states, over all its element's atoms, and its marks are the means around their 10% and 90% points. Its count includes its share of the bonds, so a formally empty shell has one too.", "What a shell has below the lowest energy that is counted, as in the 2s bands of N, O and F, is left out, so its count can be short.", "Energies are from the valence-band top, and states are counted down to −12 eV. A shell may have gaps between its marks, so its centre is a mean and needn't be a level. Weight in a distant band can pull a mark far out, and the centre too.", "The U lowers the filled states of the shell that it acts on and raises the empty ones, so these figures depend on its size.", "The shares of the highest filled and the lowest empty state are means over any states that are degenerate with them. Those within 0.3 eV can differ, since a flatter band nearby can outweigh that state.", "The rest of the states lies in shells that aren't named, such as most elements' outer s, or in no orbital, as between the atoms. Most metals' empty p shells aren't projected on, so their neighbours' counts and shares take in part of that weight.", "The empty d shell of Sr is projected on for the shares, and not for the counts.", "The d shell of Sr is wide enough to take in part of the neighbours' states, so its weight in the filled states can be too high.", "The remaining notes are on the crystal's structure and ground state.", "r²SCAN+U can choose the wrong magnetic order, or give one to a crystal that really has none.", "A U can give moments to a compound with one d electron that really has none, as it does the metal SrVO₃, and VO₂, whose ions really pair."], "caution": "The crystal's structure or ground state is in some doubt; see the notes after the results.", "structure": {"cell": {"a": 11.258, "b": 8.061, "c": 5.638}, "sites": [["Sr", "8d", 0.1243, 0.0003, 0.2464], ["Zr", "4c", 0.3753, 0.25, 0.2473], ["V", "4c", 0.1259, 0.25, 0.7459], ["O", "4c", 0.0004, 0.25, 0.5296], ["O", "4c", 0.0074, 0.25, 0.0073], ["O", "4c", 0.2406, 0.25, 0.4871], ["O", "4c", 0.2462, 0.25, 0.9684], ["O", "8d", 0.1252, 0.006, 0.7393]], "relaxed_in": "r²SCAN+U (U = 1 eV on V)", "starting_structure": "a calculated one from the Materials Project"}, "values": {"filled_shells": {"Zr 4d": {"electrons_per_atom": 1.9, "centre_eV": -4.38, "lower_mark_eV": -5.6, "upper_mark_eV": -2.6}, "V 3d": {"electrons_per_atom": 2.9, "centre_eV": -3.67, "lower_mark_eV": -5.5, "upper_mark_eV": -0.1}, "O 2p": {"electrons_per_atom": 5.1, "centre_eV": -3.38, "lower_mark_eV": -5.2, "upper_mark_eV": -1.8}}, "shares_within_0.3_eV_of_the_valence_band_top_percent": {"V 3d": 67, "O 2p": 26, "Zr 4d": 3, "Sr 4d": 2, "the rest": 2}, "shares_within_0.3_eV_of_the_conduction_band_bottom_percent": {"V 3d": 75, "O 2p": 11, "Zr 4d": 11, "Sr 4d": 2, "the rest": 1}, "shares_of_the_highest_filled_state_percent": {"V 3d": 65, "O 2p": 30, "Sr 4d": 2, "Zr 4d": 1, "the rest": 3}, "shares_of_the_lowest_empty_state_percent": {"V 3d": 72, "Zr 4d": 17, "O 2p": 7, "Sr 4d": 3, "the rest": 1}}, "ground_state": {"method": "r²SCAN+U", "program": "our DFT code", "energy_above_hull_meV_per_atom": 26, "magnetic_order": "antiferromagnetic"}, "notes_on_the_results": {"notes": ["The remaining notes are on the crystal's structure and ground state.", "Another structure of this formula, one from the Materials Project in space group P2_1/m, lies 8 meV per atom below the crystal.", "The electrons with a U may settle in several states, and this is the lowest that a search found in this cell."]}, "run_times": {"this_property": ["Our DFT code, r²SCAN+U single point with density of states, 2 runs (40 atoms, 45 k-points, 350-point k-mesh for the density of states, spin-polarised): 7.6 to 14 min each on 16 vCPUs (Intel Xeon).", "Of these, the runs added for the analysis of the shells (methods run: r²SCAN+U) used 2.0 vCPU-hours.", "Of these, the runs added for the analysis of the band edges (methods run: r²SCAN+U) used 3.6 vCPU-hours.", "A calculation may also rest on runs that weren't added for it."]}}